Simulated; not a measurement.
{"formula": "Cs2AgF6", "space_group": "I4/mmm", "property": "refractive index and optical absorption", "method": {"name": "r²SCAN by independent particles, moved to HSE06's gap, without excitons, local fields, phonons or spin–orbit coupling", "program": "dft", "known_error": "We have no test on magnets, and in our tests on 54 other crystals with direct gaps over 1.2 eV, it missed the refractive index measured below the gap by 3% on average."}, "notes": ["The onsets share the error of HSE06's gap. We have no test on such magnets, and in our tests on 44 magnetic insulators of 3d metals HSE06 missed the measured gap by 0.7 eV on average.", "The remaining notes are on the crystal's structure and ground state.", "r²SCAN can choose the wrong magnetic order, or give one to a crystal that really has none."], "caution": "Some of these results are doubtful; see the notes after them.", "structure": {"cell": {"a": 6.25, "c": 9.512}, "sites": [["Cs", "4d", 0, 0.5, 0.25], ["Ag", "2a", 0, 0, 0], ["F", "4e", 0, 0, 0.2205], ["F", "8h", 0.218, 0.218, 0]], "relaxed_in": "r²SCAN", "starting_structure": "a calculated one from the Materials Project"}, "values": {"refractive_index_at_long_wavelengths": 1.68, "electronic_permittivity": 2.81, "refractive_index_at_589_nm": 1.75, "refractive_index_at_589_nm_by_polarisation": {"across c": 1.72, "along c": 1.81}, "birefringence_at_long_wavelengths": 0.041, "birefringence_at_589_nm": 0.093, "abbe_number": null, "onset_of_direct_absorption_at_1_per_μm_eV": 2.51, "onset_above_band_gap_eV": 0.36, "onset_of_direct_absorption_at_10_per_μm_eV": 4.06, "direct_absorption_at_589_nm_per_μm": 0, "efficiency_of_an_ideal_solar_cell_0.5_μm_thick_by_direct_absorption_percent": 5.0}, "ground_state": {"method": "r²SCAN", "program": "dft", "energy_above_hull_meV_per_atom": 0, "magnetic_order": "antiferromagnetic", "kind_of_order_is_decided_in_this_method": false}, "notes_on_the_results": {"notes": ["Every transition is moved up by 1.49 eV, which makes the least direct gap 2.17 eV, as in HSE06. That is also its band gap, to within 0.02 eV.", "The transition across r²SCAN's least direct gap is forbidden or nearly so: its Kane energy 2|p|²/m is under 0.01 eV. No transition at that point up to 3.0 eV higher has a mean Kane energy of 1 eV.", "Direct absorption that is under 1 per μm, but can still matter in a thick piece, begins at the least direct gap of 2.17 eV.", "Some polarisation reaches 1 per μm at 2.48 eV, and at 2.58 eV all of them do, a spread of 0.09 eV. By axis, it is first reached at 2.58 eV across c and 2.48 eV along c.", "The mean index rises by 0.0880 from 656 to 486 nm, for an Abbe number of 8.5, which doesn't count, since the crystal absorbs at or near those wavelengths.", "The mean indices, the absorption, its onsets and the efficiency are from n and k averaged over the three principal polarisations, whose permittivities are the eigenvalues of the complex tensor. The electronic permittivity is the mean of those eigenvalues in the static limit, and so needn't be the mean index squared.", "Sunlight (AM1.5G) offers 11.4 mA/cm² above the band gap of 2.16 eV, of which a film 500 nm thick on a mirror, with no reflection at its front, absorbs 3.0. With only the radiative loss of a perfect absorber with that gap, a film's efficiency would be 5.0%. That is as uncertain as the absorption near the edge.", "At photon energies where a polarisation has a negative ε₁ and an ε₂ under 0.05, it reflects light and hardly absorbs it, so its k counts as zero in the absorption, the onsets and the efficiency.", "The shift exceeds the gap that it corrects, so the strength of the absorption near the edge is uncertain. Where that absorption is strong, the index is uncertain too, even at long wavelengths. In a magnet one shift for all transitions is crude, and those within an ion's own shell, which colour many such crystals, are missing.", "The remaining notes are on the crystal's structure and ground state.", "The starting structure has space group Fm-3m with 9 atoms in the primitive cell.", "The magnetic order is undecided, since the lowest states are too close to rank with confidence.", "Against the structure on which the magnetic orders were first compared, the change to the lowest one's structure strains the crystal by up to 5.2%.", "Without a U, the gap in r²SCAN of a compound with moments on an open d shell can be several times too narrow.", "The search for the ground state also went on from the structure and moments of another calculation of this crystal, which had ended lower than its usual starts, and whose times aren't counted here. That calculation began from its own structure, in space group I4/mmm, which may have been a measured one."]}, "run_times": {"this_property": ["HSE06 single point (18 atoms, 32 k-points, spin-polarised): 30 s on 16 vCPUs (Intel Xeon).", "PBEsol+U single point (18 atoms, 8 k-points, spin-polarised): 9 s on 4 vCPUs (Intel Xeon).", "PBEsol+U single point (18 atoms, 8 k-points, spin-polarised): 4 s on 16 vCPUs (Intel Xeon).", "PBEsol+U search for the lowest filling of the orbitals (18 atoms, 8 k-points, spin-polarised, light settings): 18 s on 4 vCPUs (Intel Xeon).", "HSE06 single point (18 atoms, 32 k-points, spin-polarised): 6.8 min on 32 vCPUs (Intel Xeon).", "r²SCAN single point with independent-particle optics, 2 runs (18 atoms, 100 k-points, spin-polarised): 28 s (1 k-point for the optics, 26 empty bands) and 38 min (71 empty bands, k·p interpolation between the k-points) on 4 vCPUs (Intel Xeon).", "Together these used 6.4 vCPU-hours."]}}